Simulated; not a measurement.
{"formula": "CsScUSe5", "space_group": "Cmcm", "property": "a calculation that gave no result", "of": {"calculation": "a slab", "settings": {"faces": 3, "most_electrons": 3000, "hybrid_electrons": 1200, "states": true, "thickness": 12, "hybrid": true}, "face": "(0 6 1)"}, "method": {"name": "a slab, for the crystal as relaxed in r²SCAN+rVV10", "program": "dft"}, "notes": ["The remaining notes are on the crystal's structure and ground state.", "A partly filled 5f shell has several states in r²SCAN, and a calculation can end in one that is up to 0.1 eV per atom above the lowest, with another gap and another ranking of the magnetic orders.", "The ground state's moments on uranium are the spins alone, without the orbital moments that spin–orbit coupling brings. The real moments on uranium, and their order, may be quite different, or they may vanish.", "r²SCAN puts the filled 5f levels of uranium too high and the empty ones too low, so the real gap may be much wider than r²SCAN's.", "r²SCAN+rVV10 can choose the wrong magnetic order, or give one to a crystal that really has none."], "structure": {"cell": {"a": 4.016, "b": 21.453, "c": 10.66}, "sites": [["Cs", "4c", 0, 0.1605, 0.25], ["Sc", "4a", 0, 0, 0], ["U", "4c", 0, 0.382, 0.25], ["Se", "4c", 0, 0.9794, 0.25], ["Se", "8f", 0, 0.2018, 0.6391], ["Se", "8f", 0, 0.4152, 0.5162]], "relaxed_in": "r²SCAN+rVV10", "starting_structure": "a calculated one from the Materials Project"}, "ground_state": {"method": "r²SCAN+rVV10", "program": "dft", "energy_above_hull_meV_per_atom": 0, "magnetic_order": "antiferromagnetic"}, "notes_on_the_results": {"notes": ["The slab of (0 6 1) gave no values. A run needed more time or memory than it was given."]}, "run_times": {"this_calculation": ["The learned potential PET-OMat, first guess at the structure, which DFT may not use (32 atoms): 7 s on 4 vCPUs (AMD EPYC).", "The learned potential PET-OMat, screening and relaxations of candidate slabs, 5 runs: from 9 s (at most 96 atoms) to 4.6 min (at most 140 atoms, 4 faces) on 16 vCPUs (AMD EPYC), summing to 16 min.", "r²SCAN+rVV10 relaxation in a fixed cell, 2 runs (9 k-points, spin-polarised, cell with vacuum, 5 steps): 2.0 min (64 atoms) and 2.8 min (32 atoms) on 16 vCPUs.", "r²SCAN+rVV10 single point, 6 runs (spin-polarised): from 66 s (32 atoms, 4 k-points, cell with vacuum) to 5.1 min (64 atoms, 12 k-points, cell with vacuum) on 16 vCPUs (Intel Xeon), summing to 16 min.", "r²SCAN+rVV10 single point, 2 runs (spin-polarised, cell with vacuum): 96 min (160 atoms, 8 k-points) and 2.5 h (192 atoms, 4 k-points) on 32 vCPUs (Intel Xeon).", "r²SCAN+rVV10 single point with band energies, 3 runs (spin-polarised): from 94 s (32 atoms, 12 k-points, bands at 1 k-point) to 6.2 min (64 atoms, 12 k-points, bands at 14 k-points, cell with vacuum) on 16 vCPUs (Intel Xeon), summing to 11 min.", "HSE06 single point with band energies, 2 runs (32 atoms, 6 k-points, bands at 2 k-points, spin-polarised): 12 to 21 min each on 32 vCPUs (Intel Xeon).", "PBEsol+U single point, 2 runs (32 atoms, 4 k-points, spin-polarised): 46 to 71 s each on 4 vCPUs (AMD EPYC).", "PBEsol+U search for the lowest filling of the orbitals (32 atoms, 4 k-points, spin-polarised, light settings): 3.7 min on 16 vCPUs (AMD EPYC).", "HSE06 single point, with its SCF unconverged, 2 runs (32 atoms, 4 k-points, spin-polarised, cell with vacuum): 13 to 22 min each on 16 vCPUs (Intel Xeon).", "r²SCAN+rVV10 single point, out of memory, 2 runs (spin-polarised, cell with vacuum): 15 s (160 atoms, 21 k-points) and 32 s (192 atoms, 14 k-points) on 16 vCPUs.", "Together these used 171 vCPU-hours."]}}